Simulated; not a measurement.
{"fragment": "Ru(C2H5)Cp(CO)2", "formula": "RuC9H10O2", "covered_by": "H*, 12 in the cell, or 7.5 a nm²", "abbreviations": {"Cp": "cyclopentadienyl, C5H5"}, "face": "Ru(0001)", "about": "Part of a network of reactions for the thermal atomic layer deposition of Ru on itself. The slab was cut from the crystal at rev-vdW-DF2's lattice (a = 2.711, c = 4.276 Å), and is 6.4 Å thick, with its lowest 50% of atoms held. In rev-vdW-DF2's tests of this slab with Cl, CO and an adatom, a finer k-mesh than the energies' moved an energy of adsorption by up to 0.01 eV (0.5%), a wider cell (where the site was the same) by 0.01 eV (0.6%), and more held layers by 0.07 eV (3.3%), where the percentages are of those energies' mean size.", "method": "Plane-wave PAW DFT in our DFT code. rev-vdW-DF2 made the structures and vibrations, from starts that learned potentials proposed, and r²SCAN+rVV10, optB88-vdW and RPBE are single points on those structures. optB88-vdW is close kin to rev-vdW-DF2, so their agreement shows little. RPBE has no dispersion, so it binds large fragments too weakly, to the slab and to each other. A star marks what is adsorbed. Energies are electronic, with no zero-point energy unless they say so. PET-MAD ran with D3 dispersion. The slab is Ru100, with its lowest 50 atoms held, in a cell of 1.59 nm² by 27.5 Å, with a dipole correction. Its k-mesh is 2×2 shifted for structures and 3×3 shifted for energies, which are extrapolated from a Gaussian smearing of 0.2 eV. Each energy had a search for lower electronic states. rev-vdW-DF2's also tested for a magnet, and the other methods have spin only where it found one. In a bond or a structure the slab's atoms are marked (s) and the layer's (l), and z is from the slab's highest atom under the layer alone. Atoms count as bonded within 1.22 times the sum of their covalent radii plus 0.1 Å, and hollows of different stacking aren't told apart. Wavenumbers are with the slab held still, so by the reduced mass the stretch of a bond to one of its atoms is too low, by up to about half where that atom is much the lighter. The layer is held still too, so the stretch of a heavy atom's bond to one of its light atoms can be several times too low. The layer's copies are spectators, and whatever the equation names is added to them. Every structure has that same count, which stay whole on the slab but are arranged anew, and its energy is taken against the layer alone, as its own search arranged it, which needn't be the lowest way. What is added can squeeze the spectators into the rest of a small cell, which can cost more than on a wide face at this coverage. Only a metal atom that is added, bare or in a complex, may bond to spectators, and not if one of its ligands is their like. Any other bond to one counts as another species, and so as another step. Whether such a layer would form, or last at a process's temperature, isn't tested here.", "the_layer_alone_in_rev-vdW-DF2": {"copies_by_their_bonds": {"H to 3 Ru": 12}}, "known_errors": ["Against 9 binding energies of H, O and small molecules on Ru, Rh and Ir, derived from measurements, the mean absolute error was 0.33 eV (29% of the mean size) in rev-vdW-DF2, 0.49 (43%) in r²SCAN+rVV10, 0.33 (29%) in optB88-vdW and 0.29 (25%) in RPBE. In rev-vdW-DF2, all of them were too strong. RPBE's error is mostly that of NH₃ and two alkanes, which it binds too weakly or not at all. In rev-vdW-DF2, 7 differences between them of over 0.2 eV (0.61 on average) were 25% off, and 100% had the right sign. So rev-vdW-DF2 missed our pass mark (0.2 eV and 25%, with differences under 50% off and 85% right in sign). Trends between faces are barely tested. No measured case had a halogen, a precursor or a large ligand, or was on Mo or a compound.", "In all 26 whole reactions that were checked against tabulated enthalpies (of metal halides, carbonyls and RuO₄), all four methods put the way from the gaseous precursor to the film too far uphill, by a mean 1.6 to 1.9 eV a molecule (47% to 57% of the mean size). Their spread doesn't show this error, and how it's shared among the steps is unknown.", "That check is of clean faces. Among spectators only two values were checked, water's binding among O on Ru and CO's barrier to burning among O on Rh (with 0.44 of a layer, against the measured 0.5), and the mean absolute error was 0.18 eV (20% of the mean size) in rev-vdW-DF2, 0.33 (37%) in r²SCAN+rVV10, 0.18 (21%) in optB88-vdW and 0.27 (30%) in RPBE. These are too few for a pass.", "A lower arrangement may exist. A fragment that is no step's reactant has seldom had such a start.", "Of 161 random states and tops on covered faces, a search twice as long from another seed found one lower by over 0.1 eV for 29 (18%), by 1.12 eV at most, and only a higher one for 25. It found one for 1 of the 2 that had none.", "In 14 random cases with no spin in the narrower cells, VASP's r²SCAN+rVV10 gave the saddles' heights over their two ends within 0.008 eV of this program's on average (1.0% of their mean size), and 0.04 eV at worst."], "search": "The learned potential PET-MAD relaxed 56 starts, and then 32 changes to the lowest. The starts brought the free molecule down onto the layer or into a hole in it, or took its poses from the clean face, so a lower form may lie behind a barrier. Another learned potential relaxed the lowest again. DFT relaxed 5 of the proposed structures.", "reaction": "Ru(C2H5)Cp(CO)2(g) → Ru(C2H5)Cp(CO)2*", "its_energy_eV": {"covered": {"rev-vdW-DF2": -2.6, "r²SCAN+rVV10": -3.08, "optB88-vdW": -2.44, "RPBE": -0.04, "range": "3.04 eV, 149% of their mean size (0.64 eV without RPBE)", "signs": "agree"}, "clean": {"rev-vdW-DF2": -2.81, "r²SCAN+rVV10": -3.31, "optB88-vdW": -2.64, "RPBE": -0.34}}, "rise_from_the_clean_face_eV": {"rev-vdW-DF2": 0.21, "r²SCAN+rVV10": 0.24, "optB88-vdW": 0.2, "RPBE": 0.3, "range": "0.10 eV, 42% of their mean size (0.04 eV without RPBE)", "signs": "agree"}, "entrance": "PET-MAD pressed the molecule through the layer onto the slab and lifted it off in several ways, and DFT relaxed only the highest point of the lowest one or two, with the height of its centre held and springs that keep its bonds from stretching far, which can raise it. A point whose layer then moved by over 0.8 Å is passed over, so the easiest way in may be lower. It lay 2.0 Å from the slab, and at -0.54 eV against the free molecule in rev-vdW-DF2. So no clear barrier over the gas was seen, but the potential may hide one further in. In rev-vdW-DF2 it takes 1.1 eV/Å to hold it there, so it's on a steep slope, and the top lies elsewhere. The layer moved by up to 0.4 Å in that relaxation, so a point further in may lie higher.", "in_rev-vdW-DF2": {"bonded": "Ru to 3 Ru; C to 3 Ru (×2); O to 1 Ru (×2)", "bonded_on_the_clean_face": "Ru to 3 Ru; C to 3 Ru (×2); O to 1 Ru (×2)", "bonds_to_the_slab_Å": {"Ru1–Ru(s)": [2.8, 2.82, 2.9], "C19–Ru(s)": [2.13, 2.21, 2.33], "O20–Ru(s)": [2.14], "C21–Ru(s)": [2.1, 2.23, 2.33], "O22–Ru(s)": [2.15]}, "own_bonds_Å": {"Ru1–C2": 2.25, "C2–C5": 1.51, "Ru1–C9": 2.32, "Ru1–C11": 2.24, "C9–C11": 1.42, "Ru1–C13": 2.24, "C11–C13": 1.45, "Ru1–C15": 2.33, "C13–C15": 1.42, "Ru1–C17": 2.37, "C9–C17": 1.43, "C15–C17": 1.43, "Ru1–C19": 1.98, "C19–O20": 1.26, "Ru1–C21": 2.0, "C21–O22": 1.26}, "bader_charge_e": -0.81, "bader_charges_e": {"Ru1": 0.69, "C2": -0.11, "C5": 0.03, "C9": -0.09, "C11": -0.09, "C13": -0.1, "C15": -0.08, "C17": -0.11, "C19": 0.37, "O20": -1.06, "C21": 0.37, "O22": -1.06}, "work_function_eV": {"the_layer_alone": 5.31, "with_it": 4.44}, "wavenumbers_cm-1": "47 51 71 81 100 118 137 150 157 168 221 251 273 285 302 310 317 340 356 375 410 422 435 496 563 574 596 695 798 806 813 820 845 894 908 939 964 982 995 1016 1037 1049 1107 1168 1227 1234 1337 1341 1352 1383 1395 1401 1410 1424 1441 1451 2919 2960 2973 2979 3014 3036 3129 3141 3156 3172", "to_the_nearest_spectators_Å": ["H4–H(l) 2.69", "H18–H(l) 2.91", "H10–H(l) 3.08"], "structure_Å": "Ru1 0.00 0.00 2.41; C2 -1.76 0.91 3.47; H3 -2.31 0.03 3.83; H4 -2.37 1.36 2.67; C5 -1.51 1.92 4.57; H6 -0.89 2.76 4.23; H7 -2.48 2.34 4.87; H8 -1.07 1.48 5.47; C9 0.77 -1.82 3.64; H10 0.34 -2.81 3.52; C11 0.30 -0.78 4.49; H12 -0.53 -0.86 5.18; C13 1.15 0.37 4.30; H14 1.07 1.32 4.82; C15 2.14 0.03 3.34; H16 2.92 0.68 2.97; C17 1.90 -1.31 2.92; H18 2.54 -1.90 2.26; C19 0.01 1.80 1.57; O20 0.01 2.96 2.06; C21 -1.53 -0.96 1.56; O22 -2.54 -1.52 2.06; Ru(s) -1.56 0.87 0.12; Ru(s) -0.20 -1.51 0.04; Ru(s) 1.19 0.90 0.04; Ru(s) -0.23 3.28 -0.04; Ru(s) -2.98 -1.49 -0.04; H(l) -4.24 2.42 1.06; H(l) 2.50 -4.55 1.05; H(l) -0.22 -4.55 1.05"}, "run_times": ["a search for a fragment's layers with the learned potential PET-MAD (138 atoms): 2,236 s on 16 vCPUs (AMD EPYC).", "anneals by molecular dynamics, and relaxations with a learned potential, and not DFT (112 atoms): 96 s on one shared H100.", "relaxations with a learned potential, and not DFT, 2 runs (112 to 134 atoms): 1 to 2 s each on one shared H100.", "rev-vdW-DF2 relaxation of a slab in our DFT code, 9 runs (112 to 134 atoms): 59 to 3,630 s each on 16 vCPUs (AMD EPYC, Intel Xeon).", "rev-vdW-DF2 single point on a slab in our DFT code, with a search for lower electronic states, 7 runs (112 to 134 atoms): 41 to 1,256 s each on 16 vCPUs (AMD EPYC).", "a search for a fragment's poses with the learned potential PET-MAD (122 atoms): 853 s on 16 vCPUs (AMD EPYC).", "a search for a fragment's poses among spectators with the learned potential PET-MAD (134 atoms): 1,351 s on 16 vCPUs (AMD EPYC).", "r²SCAN+rVV10 single point on a slab in our DFT code, with a search for lower electronic states, 4 runs (112 to 134 atoms): 263 to 1,486 s each on 16 vCPUs (AMD EPYC, Intel Xeon).", "optB88-vdW single point on a slab in our DFT code, with a search for lower electronic states, 4 runs (112 to 134 atoms): 93 to 176 s each on 16 vCPUs (AMD EPYC).", "RPBE single point on a slab in our DFT code, with a search for lower electronic states, 4 runs (112 to 134 atoms): 62 to 451 s each on 16 vCPUs (AMD EPYC, Intel Xeon).", "rev-vdW-DF2 force constants of an adsorbate by finite differences in our DFT code, 4 runs (134 atoms): 1,777 to 6,432 s each on 16 vCPUs (AMD EPYC, Intel Xeon).", "rev-vdW-DF2 relaxation with a molecule's height held in our DFT code, with the learned potential PET-MAD choosing the steps, 2 runs (134 atoms): 598 to 829 s each on 16 vCPUs (AMD EPYC, Intel Xeon)."]}